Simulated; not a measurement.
{"formula": "Tl3Bi3VS8", "space_group": "R-3m", "property": "relaxed structure and formation energy", "method": {"name": "r²SCAN+rVV10", "program": "dft"}, "notes": ["A learned potential took the relaxation's first steps, and DFT finished it. No distortion of lower symmetry was looked for, except any that an order of spins or orbitals brings, so the crystal may be unstable against one.", "The values with spin–orbit coupling rest on a further run, with no atom moved and the spins started along c. All the others leave it out. In our tests on four compounds of Pb, formation energies lay 0.12 eV per atom below measured enthalpies on average without the coupling, and 0.03 below with it.", "The hull is built from a list of measured and predicted phases of these elements, in the same method. Most of those were relaxed by a learned potential and then loosely by DFT, which in a few left the potential's cell as it was.", "In our tests the cohesive energies of 22 transition metals missed by 0.4 eV per atom on average, and a compound carries its elements' errors in proportion.", "Without spin–orbit coupling, which lowers free atoms of Tl, Pb, Bi and Po, the cohesive energy is too high.", "The states at the Fermi level are averaged over about 0.1 eV.", "A label such as S1 counts that element's sites, in the structure's order.", "Our list of phases has no other structure of this formula, so none was compared.", "Without a U, r²SCAN+rVV10 can turn an insulating sulfide or selenide with moments into a metal, as r²SCAN did GaV₄S₈ in our tests, though most such metals had no gap in HSE06 either.", "r²SCAN+rVV10 can give a metal moments that are too large, or that the real one lacks, and can choose the wrong order."], "values": {"formation_energy_eV_per_atom": -0.556, "energy_above_hull_meV_per_atom": 58, "cohesive_energy_eV_per_atom": 3.51, "band_gap_eV": 0.0, "states_at_fermi_level_per_eV_per_atom": 0.2, "unenhanced_sommerfeld_coefficient_mJ_per_K2_per_mol_of_atoms": 0.47, "density_g_per_cm3": 6.46, "volume_Å3_per_atom": 26.53, "magnetic_order": "ferromagnetic", "kind_of_order_is_decided_in_this_method": true, "net_moment_μB_per_formula_unit": 1.0, "formation_energy_with_spin_orbit_eV_per_atom": -0.462, "band_gap_with_spin_orbit_eV": 0.0, "states_at_fermi_level_with_spin_orbit_per_eV_per_atom": 0.2, "dimensions_of_bonding": 3, "is_polar": false, "nearest_neighbours_Å": {"V–S": 2.46, "Bi–S": 2.79, "Tl–S": 3.09}, "neighbours": {"Tl": "6 S (2 at 3.09 and 4 at 3.14 Å)", "Bi": "6 S (2 at 2.79 and 4 at 2.80 Å) [BiS₆ octahedron, angles 77 to 103°]", "V": "6 S at 2.46 Å [VS₆ octahedron]", "S1": "3 Bi at 2.79 Å and 3 Tl at 3.09 Å", "S2": "1 V at 2.46 Å, 2 Bi at 2.80 Å and 2 Tl at 3.14 Å"}, "shortest_distances_of_other_pairs_Å": {"Tl–Tl": 3.95, "Bi–Bi": 3.95, "Bi–V": 3.95}, "lowest_mixture_of_other_formulas": [{"formula": "TlBiS2", "space_group": "R-3m", "share_of_atoms": 0.8, "formation_energy_eV_per_atom": -0.502, "structure_is_from": "the Materials Project"}, {"formula": "V5S8", "space_group": "C2/m", "share_of_atoms": 0.144, "formation_energy_eV_per_atom": -1.218, "structure_is_from": "the Materials Project"}, {"formula": "VS4", "space_group": "C2/c", "share_of_atoms": 0.056, "formation_energy_eV_per_atom": -0.661, "structure_is_from": "the Materials Project"}], "energy_above_that_mixture_meV_per_atom": 58}, "structure": {"cell": {"a": 7.892, "c": 22.132}, "sites": [["Tl", "9d", 0.5, 0, 0.5], ["Bi", "9e", 0.5, 0, 0], ["V", "3a", 0, 0, 0], ["S", "6c", 0, 0, 0.2608], ["S", "18h", 0.1478, 0.8522, 0.0638]], "relaxed_in": "r²SCAN+rVV10", "before_relaxation": {"source": "a calculated one from the Alexandria database", "space_group": "R-3m", "cell": {"a": 7.979, "c": 22.519}, "sites": [["Tl", "9d", 0.5, 0, 0.5], ["Bi", "9e", 0.5, 0, 0], ["V", "3a", 0, 0, 0], ["S", "6c", 0, 0, 0.2616], ["S", "18h", 0.1462, 0.8538, 0.0622]]}}, "notes_on_the_results": {"notes": ["Through its 6 S, Tl shares edges with 4 Tl, 4 Bi and 2 V, and corners with 6 Bi. Through its 6 S, Bi shares edges with 4 Tl, 4 Bi and 2 V, and corners with 6 Tl. Through its 6 S, V shares edges with 6 Tl and 6 Bi.", "The formation energy is relative to hcp Tl, rhombohedral Bi, bcc V and orthorhombic S₈."], "on_the_method": {"known_error": "On compounds with a large volume per atom in our tests, it missed measured formation enthalpies by 0.06 eV per atom and volumes by 1.7% on average. Its competing phases and elements may have used any of our builds. Put on one zero, their energies agreed within 0.13 meV per atom in nine of ten, but about one magnetic run in fifty ended in another state."}}, "run_times": {"relaxation_and_ground_state": ["The learned potential PET-OMat, first guess at the structure, which DFT may not use (15 atoms): 9 s on 4 vCPUs (Intel Xeon).", "r²SCAN+rVV10 single point, 2 runs (15 atoms): 17 s (25 k-points, spin-polarised) and 19 s (5×5×5 k-mesh, light settings) on 4 vCPUs (Intel Xeon).", "r²SCAN+rVV10 single point, 10 runs (spin-polarised, light settings): from 4 s (15 atoms, 128 k-points) to 40 s (60 atoms, 64 k-points) on 16 vCPUs, summing to 2.4 min.", "r²SCAN+rVV10 relaxation, 4 runs (spin-polarised): from 24 s (15 atoms, 245 k-points, 2 steps) to 78 s (30 atoms, 200 k-points, 4 steps) on 16 vCPUs (Intel Xeon), summing to 2.8 min.", "r²SCAN+rVV10 single point with band energies, 3 runs (15 atoms, 400 k-points, spin-polarised): from 11 s (bands at 12 k-points) to 41 s (bands at 90 k-points) on 16 vCPUs, summing to 81 s.", "r²SCAN+rVV10 single point with density of states (15 atoms, 4×4×4 k-mesh, 8×8×8 k-mesh for the density of states, spin-polarised): 26 s on 16 vCPUs (Intel Xeon).", "r²SCAN+rVV10+SOC single point with density of states (15 atoms, 4×4×4 k-mesh, 8×8×8 k-mesh for the density of states): 24 s on 16 vCPUs (AMD EPYC).", "Together these used 2.0 vCPU-hours."]}}